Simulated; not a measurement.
{"formula": "LuWO4Cl", "space_group": "P-1", "property": "dielectric response", "method": {"name": "r²SCAN perturbation theory, at 0 K", "program": "dft", "known_error": "In our tests against measurements, in r²SCAN, electronic permittivities under 5, in transition metals' compounds, were typically 10% off (4 crystals), and static ones under 20 were 4% off (85, mostly measured at room temperature)."}, "notes": ["The indices and the reflectance, at normal incidence, hold well below the gap and above the vibrations, and the polarisability is by Clausius and Mossotti's relation. A single permittivity is a mean over directions, and the single index and the reflectance follow from the mean electronic permittivity. The principal indices are listed lowest first, and the birefringence is their spread.", "Tensors have x along a and y in the plane of a and b, and a Born tensor is that of the atom at its site's listed position, with a row for each direction of the field. An element's sites are numbered in the structure's order.", "The listed frequencies are harmonic, at Γ and transverse, with each degenerate set given once. Stability away from Γ wasn't calculated.", "The values leave out spin–orbit coupling.", "The remaining notes are on the crystal's structure and ground state.", "In a wide-gap oxide of Ti, V, Nb, Ta, Mo or W, the gap in r²SCAN is typically 0 to 15% below the measured edge of absorption, by our tests."], "structure": {"cell": {"a": 5.891, "b": 6.51, "c": 6.862, "alpha": 73.56, "beta": 76.96, "gamma": 70.64}, "sites": [["Lu", "2i", 0.2422, 0.2008, 0.3679], ["W", "2i", 0.3814, 0.3561, 0.7644], ["O", "2i", 0.0909, 0.5218, 0.701], ["O", "2i", 0.3594, 0.252, 0.0319], ["O", "2i", 0.4182, 0.4749, 0.3116], ["O", "2i", 0.4746, 0.1294, 0.6313], ["Cl", "2i", -0.0015, 0.0329, 0.7293]], "relaxed_in": "r²SCAN", "starting_structure": "a calculated one from the Materials Project"}, "values": {"static_permittivity": 8.41, "electronic_permittivity": 3.46, "ionic_permittivity": 4.95, "refractive_index": 1.86, "principal_refractive_indices": [1.827, 1.858, 1.892], "birefringence": 0.065, "reflectance_below_the_gap": 0.09, "electronic_polarisability_Å3_per_formula_unit": 12.7, "static_permittivity_tensor": [[8.8, 0.35, -0.41], [0.35, 8.3, -0.5], [-0.41, -0.5, 8.14]], "electronic_permittivity_tensor": [[3.46, 0.09, -0.05], [0.09, 3.41, -0.04], [-0.05, -0.04, 3.5]], "born_charges_e": [{"site": "Lu", "mean": 4.43, "tensor": [[4.43, 0.2, 0.07], [0.16, 4.48, -0.22], [-0.07, -0.11, 4.39]]}, {"site": "W", "mean": 4.44, "tensor": [[4.36, 0.02, -0.24], [0, 4.3, -0.1], [0.01, -0.08, 4.67]]}, {"site": "O1", "mean": -1.84, "tensor": [[-2.66, 1.39, -0.54], [1.36, -1.92, 0.49], [-0.48, 0.3, -0.92]]}, {"site": "O2", "mean": -1.85, "tensor": [[-0.72, 0, 0.15], [0.01, -0.78, 0.31], [0.12, 0.25, -4.05]]}, {"site": "O3", "mean": -1.86, "tensor": [[-2.62, -1.42, 0.64], [-1.28, -1.72, 0.51], [0.56, 0.39, -1.25]]}, {"site": "O4", "mean": -2.15, "tensor": [[-1.44, 0.1, -0.27], [0.11, -3.34, -1.01], [-0.43, -0.83, -1.66]]}, {"site": "Cl", "mean": -1.18, "tensor": [[-1.35, -0.29, 0.19], [-0.37, -1.02, 0.02], [0.28, 0.08, -1.17]]}], "infrared_active_frequencies_cm-1": [87, 120, 127, 151, 167, 182, 200, 226, 232, 270, 298, 329, 361, 421, 747, 844, 910, 993], "permittivity_that_each_adds": [0.22, 0.46, 0.54, 0.75, 0.45, 0.72, 0.44, 0.12, 0.04, 0.1, 0.08, 0.06, 0.04, 0.11, 0.33, 0.25, 0.22, 0.02], "other_optical_frequencies_cm-1": [62, 78, 87, 92, 100, 115, 145, 167, 200, 216, 226, 232, 299, 326, 344, 374, 413, 799, 839, 868, 1000], "highest_polar_longitudinal_frequency_cm-1": 1008}, "ground_state": {"method": "r²SCAN", "program": "dft", "energy_above_hull_meV_per_atom": 0, "magnetic_order": "none"}, "notes_on_the_results": {"notes": ["Of the 4.95 that the ions add to the mean permittivity, 0.75 comes from the vibration at 151 cm⁻¹ (kinetic energy 50% Lu, 22% W, 18% Cl and 11% O), 0.72 from that at 182 cm⁻¹ (37% Lu, 29% Cl and 25% O) and 0.54 from that at 127 cm⁻¹ (35% Cl, 29% Lu, 21% W and 15% O). The lowest vibration that adds 0.1 or more is at 87 cm⁻¹ (63% Cl, 20% O and 14% W), and adds 0.22. The polar vibrations' mean frequency, weighted by what each adds and taken over inverse squares, is 164 cm⁻¹.", "The lowest optical vibration's kinetic energy is 40% Cl, 28% Lu, 20% O and 13% W, and the highest one's 100% O.", "The structure's symmetry forbids piezoelectricity."]}, "run_times": {"this_property": ["r²SCAN DFPT Γ-point phonons, permittivity and Born charges with their ground state (14 atoms, 48 k-points, further k-points of its own for the field's response): 36 s on 16 vCPUs (AMD EPYC)."]}}